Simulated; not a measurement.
{"formula": "Pb", "space_group": "Fm-3m", "property": "the elastic constants, and the bulk, shear and Young's moduli", "method": {"name": "small strains, starting from the crystal as relaxed in PBE+D3", "program": "our DFT code", "run_in": "PBE+D3", "as_run": ["Our DFT code strained the relaxed crystal, in PBE+D3."], "in_general": "The cell is strained slightly along each independent direction, its atoms are relaxed, and the elastic constants are read from the stresses, in the ground state's own method and magnetic order. The moduli are Hill's means for a dense polycrystal at 0 K. They say how a perfect crystal gives at first, and nothing of when it yields or breaks. Our DFT code, VASP or ABINIT gives the forces and stresses, and our own scripts fit the constants to them. Outside our DFT code they also relax the atoms, and they correct VASP's stress for its cutoff."}, "notes": ["Our DFT code strained the relaxed crystal, in PBE+D3."], "values": {"bulk_modulus_in_GPa": 45, "shear_modulus_in_GPa": 13, "Young's_modulus_in_GPa": 35}, "structure": {"cell": {"a": 4.96}, "sites": [["Pb", "4a", 0, 0, 0]], "relaxed_in": "PBE+D3", "starting_structure": "a measured one from the Crystallography Open Database"}, "notes_on_the_results": {"notes": ["Elastic constants in GPa (atoms relaxed under strains of about 2%): C₁₁ = 53.8, C₁₂ = 40.9, C₄₄ = 20.3.", "A polycrystal, by Hill's mean: bulk modulus 45.2 GPa, shear modulus 12.9 GPa, Young's modulus 35.3 GPa, Poisson's ratio 0.37."]}, "run_times": {"this_calculation": ["Our DFT code, PBE+D3 relaxation in a fixed cell for the elastic constants, 2 runs (1 atom, 23×23×23 k-mesh, 1 step): 6 to 7 s each on 4 vCPUs (AMD EPYC)."]}}